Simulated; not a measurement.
{"formula": "GdYBiO2", "space_group": "I4mm", "property": "relaxed structure and formation energy", "method": {"name": "r²SCAN", "program": "dft", "known_error": "On oxides and halides in our tests, it missed measured formation enthalpies by 0.07 eV per atom and volumes by 1% on average. Its competing phases and elements may have used any of our builds. Put on one zero, their energies agreed within 0.13 meV per atom in nine of ten, but about one magnetic run in fifty ended in another state."}, "notes": ["A learned potential took the relaxation's first steps, and DFT finished it. No distortion of lower symmetry was looked for, except any that an order of spins or orbitals brings, so the crystal may be unstable against one.", "The values with spin–orbit coupling rest on a further run, with no atom moved and the spins started along c. All the others leave it out.", "The hull is built from a list of measured and predicted phases of these elements, in the same method. Most of those were relaxed by a learned potential and then loosely by DFT, which in a few left the potential's cell as it was.", "In our tests the cohesive energies of 22 transition metals missed by 0.4 eV per atom on average, and a compound carries its elements' errors in proportion.", "Without spin–orbit coupling, which lowers free atoms of Tl, Pb, Bi and Po, the cohesive energy is too high.", "The states at the Fermi level are averaged over about 0.1 eV.", "Our list of phases has no other structure of this formula, so none was compared.", "Without a U, r²SCAN can turn an insulating oxide or halide with moments into a metal.", "r²SCAN can choose the wrong magnetic order in a metal."], "caution": "Some of these results are doubtful; see the notes after them.", "values": {"formation_energy_eV_per_atom": -2.903, "energy_above_hull_meV_per_atom": 0, "cohesive_energy_eV_per_atom": 6.12, "band_gap_eV": 0.0, "states_at_fermi_level_per_eV_per_atom": 0.12, "unenhanced_sommerfeld_coefficient_mJ_per_K2_per_mol_of_atoms": 0.29, "density_g_per_cm3": 7.89, "volume_Å3_per_atom": 20.51, "magnetic_order": "antiferromagnetic", "kind_of_order_is_decided_in_this_method": false, "net_moment_μB_per_formula_unit": 0.0, "formation_energy_with_spin_orbit_eV_per_atom": -2.903, "band_gap_with_spin_orbit_eV": 0.0, "states_at_fermi_level_with_spin_orbit_per_eV_per_atom": 0.13, "dimensions_of_bonding": 3, "is_polar": true, "nearest_neighbours_Å": {"Y–O": 2.23, "Gd–O": 2.26, "Y–Bi": 3.56}, "neighbours": {"Gd": "4 O at 2.26 Å, 4 Y at 3.54 Å and 4 Bi at 3.57 Å", "Y": "4 O at 2.23 Å, 4 Gd at 3.54 Å and 4 Bi at 3.56 Å", "Bi": "4 Y at 3.56 Å and 4 Gd at 3.57 Å", "O": "2 Y at 2.23 Å and 2 Gd at 2.26 Å"}, "shortest_distances_of_other_pairs_Å": {"Gd–Gd": 3.89, "Y–Y": 3.89, "Bi–Bi": 3.89}, "lowest_mixture_of_other_formulas": [{"formula": "Gd2BiO2", "space_group": "I4/mmm", "share_of_atoms": 0.5, "formation_energy_eV_per_atom": -2.864, "structure_is_from": "the Materials Project"}, {"formula": "Y2BiO2", "space_group": "I4/mmm", "share_of_atoms": 0.5, "formation_energy_eV_per_atom": -2.944, "structure_is_from": "the Materials Project"}], "energy_above_that_mixture_meV_per_atom": 0}, "structure": {"cell": {"a": 3.889, "c": 13.563}, "sites": [["Gd", "2a", 0, 0, 0], ["Y", "2a", 0, 0, 0.3351], ["Bi", "2a", 0, 0, 0.6679], ["O", "4b", 0, 0.5, 0.4153]], "relaxed_in": "r²SCAN", "before_relaxation": {"source": "a calculated one from the Open Quantum Materials Database", "space_group": "I4mm", "cell": {"a": 3.892, "c": 13.509}, "sites": [["Gd", "2a", 0, 0, 0], ["Y", "2a", 0, 0, 0.3338], ["Bi", "2a", 0, 0, 0.667], ["O", "4b", 0, 0.5, 0.4156]]}}, "notes_on_the_results": {"notes": ["Through its 4 O, Gd shares edges with 4 Y, and corners with 4 Gd (Gd–O–Gd 119°). Through its 4 O, Y shares edges with 4 Gd, and corners with 4 Y (Y–O–Y 122°). That count leaves out Bi.", "The formation energy is relative to ferromagnetic hcp Gd, hcp Y (ferromagnetic in r²SCAN, unlike the real metal; the moments lower that metal by about 40 meV per Y atom), rhombohedral Bi and O₂ molecules.", "The magnetic order is undecided, since the lowest states are too close to rank with confidence."]}, "run_times": {"relaxation_and_ground_state": ["The learned potential PET-OMat, first guess at the structure, which DFT may not use (5 atoms): 12 s on 4 vCPUs (AMD EPYC).", "r²SCAN single point, 8 runs (spin-polarised): from 5 s (5 atoms, 100 k-points) to 22 s (5 atoms, 972 k-points) on 4 vCPUs (AMD EPYC), summing to 96 s.", "r²SCAN single point, 2 runs (10 atoms, spin-polarised): 15 s (288 k-points, light settings) and 25 s (512 k-points) on 16 vCPUs (Intel Xeon).", "r²SCAN relaxation (5 atoms, 400 k-points, spin-polarised, 5 steps): 16 s on 4 vCPUs (AMD EPYC).", "r²SCAN single point with band energies (10 atoms, 512 k-points, bands at 186 k-points, spin-polarised): 45 s on 16 vCPUs (Intel Xeon).", "r²SCAN single point with density of states (10 atoms, 162 k-points, 1,296-point k-mesh for the density of states, spin-polarised): 66 s on 16 vCPUs (Intel Xeon).", "r²SCAN+SOC single point with density of states (10 atoms, 162 k-points, 1,296-point k-mesh for the density of states): 79 s on 16 vCPUs (Intel Xeon).", "Together these used 70 vCPU-minutes."]}}